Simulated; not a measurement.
{"formula": "Sc4Zr5", "space_group": "I4/mmm", "property": "Bader charges", "method": {"name": "r²SCAN, with Bader's analysis of an all-electron density by linearised augmented plane waves (LAPW), on the structure that was relaxed by PAW", "program": "The DFT code, after a first analysis in the DFT code", "known_error": "LAPW is used since a first analysis by PAW showed a very flat density between the atoms. There a small change of the density can create, remove or multiply the electrons outside the atoms, and the DFT code warns that even a small error or strain can change an atom's charge by over 1 e. We give no figure for LAPW's own error, and these values are for one functional, one volume and one k-mesh, and for its default basis. A larger basis can still change or remove a faint maximum."}, "notes": ["Sites are numbered by element in the order of the structure's list, and are given only where an element's atoms differ by 0.05 e or more.", "A Bader charge is not an oxidation state: in a salt it's usually smaller, and in an alloy it also counts how the atoms share the space.", "Our own script averages the atoms' charges, and gives any maximum of the density on a bond between two like atoms of a non-metal or metalloid to those atoms.", "Electrons between the atoms, as in an electride, count as an atom's unless the density has a maximum there."], "values": {"mean_charges_e": {"Sc": 1.03, "Zr": -0.81}, "charges_of_unlike_sites_e": {"Zr1": -1.46, "Zr2": -0.64}, "mean_basin_volumes_Å3": {"Sc": 15.1, "Zr": 30.4}, "electrons_outside_the_atoms_per_formula_unit": 0.08}, "structure": {"cell": {"a": 9.742, "c": 4.489}, "sites": [["Sc", "8h", 0.3335, 0.3335, 0], ["Zr", "2a", 0, 0, 0], ["Zr", "8i", 0.3373, 0, 0]], "relaxed_in": "r²SCAN", "starting_structure": "a calculated one from the Alexandria database"}, "ground_state": {"method": "r²SCAN", "program": "dft", "energy_above_hull_meV_per_atom": 78, "magnetic_order": "none"}, "notes_on_the_results": {"notes": ["The density has maxima away from the nuclei, whose 0.08 electrons per formula unit belong to no atom.", "Those maxima are faint: on the way to a nearby nucleus the density falls by at most 0.13%. The charges of a formula unit's atoms add up to the electrons outside the atoms, and so depend on them too.", "No other run in this record confirms LAPW's figures.", "The remaining notes are on the crystal's structure and ground state.", "Another structure of this formula, one from Alexandria in space group I4/mmm too but with its atoms arranged differently, lies 10 meV per atom below the crystal."]}, "run_times": {"this_property": ["r²SCAN single point with Bader charges (9 atoms, 375 k-points): 47 s on 4 vCPUs (Intel Xeon).", "r²SCAN all-electron LAPW single point with Bader charges (9 atoms, 375 k-points): 1.8 min on 4 vCPUs (Intel Xeon).", "Together these used 10 vCPU-minutes."]}}